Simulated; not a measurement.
{"formula": "Hf2TaIn", "space_group": "P4/mmm", "property": "relaxed structure and formation energy", "method": {"name": "r²SCAN", "program": "dft", "known_error": "On alloys and other crystals with few anions or none in our tests, it missed measured formation enthalpies by 0.05 eV per atom and volumes by 1.5% on average. Its competing phases and elements may have used any of our builds. Put on one zero, their energies agreed within 0.13 meV per atom in nine of ten, but about one magnetic run in fifty ended in another state."}, "notes": ["A learned potential took the relaxation's first steps, and DFT finished it. No distortion of lower symmetry was looked for, except any that an order of spins or orbitals brings, so the crystal may be unstable against one.", "The values with spin–orbit coupling rest on a further run, with no atom moved. All the others leave it out.", "The hull is built from a list of measured and predicted phases of these elements, in the same method. Most of those were relaxed by a learned potential and then loosely by DFT, which in a few left the potential's cell as it was.", "In our tests the cohesive energies of 22 transition metals missed by 0.4 eV per atom on average, and a compound carries its elements' errors in proportion.", "The states at the Fermi level are averaged over about 0.1 eV.", "The formation energy is relative to hcp Hf, bcc Ta and tetragonal In.", "Our list of phases has no other structure of this formula, so none was compared."], "structure": {"cell": {"a": 3.505, "c": 6.782}, "sites": [["Hf", "2g", 0, 0, 0.2326], ["Ta", "1c", 0.5, 0.5, 0], ["In", "1d", 0.5, 0.5, 0.5]], "relaxed_in": "r²SCAN", "before_relaxation": {"source": "a calculated one from the Alexandria database", "space_group": "P4/mmm", "cell": {"a": 3.522, "c": 6.797}, "sites": [["Hf", "2g", 0, 0, 0.231], ["Ta", "1c", 0.5, 0.5, 0], ["In", "1d", 0.5, 0.5, 0.5]]}}, "values": {"formation_energy_eV_per_atom": -0.144, "energy_above_hull_meV_per_atom": 24, "cohesive_energy_eV_per_atom": 5.91, "band_gap_eV": 0.0, "states_at_fermi_level_per_eV_per_atom": 0.79, "unenhanced_sommerfeld_coefficient_mJ_per_K2_per_mol_of_atoms": 1.86, "density_g_per_cm3": 13.01, "volume_Å3_per_atom": 20.83, "magnetic_order": "none", "formation_energy_with_spin_orbit_eV_per_atom": -0.145, "band_gap_with_spin_orbit_eV": 0.0, "states_at_fermi_level_with_spin_orbit_per_eV_per_atom": 0.8, "dimensions_of_bonding": 3, "is_polar": false, "nearest_neighbours_Å": {"Hf–Ta": 2.94, "Hf–In": 3.07}, "neighbours": {"Hf": "4 Ta at 2.94 Å, 4 In at 3.07 Å and 6 Hf (1 at 3.16, 4 at 3.51 and 1 at 3.63 Å)", "Ta": "8 Hf at 2.94 Å, 2 In at 3.39 Å and 4 Ta at 3.51 Å", "In": "8 Hf at 3.07 Å, 2 Ta at 3.39 Å and 4 In at 3.51 Å"}, "lowest_mixture_of_other_formulas": [{"formula": "Hf2In", "space_group": "I4/mmm", "share_of_atoms": 0.75, "formation_energy_eV_per_atom": -0.22, "structure_is_by_analogy": true}, {"formula": "Ta", "space_group": "P-42_1m", "share_of_atoms": 0.25, "formation_energy_eV_per_atom": -0.01, "lies_below_the_elements_reference": true, "structure_is_from": "the Materials Project"}], "energy_above_that_mixture_meV_per_atom": 24}, "notes_on_the_results": {"notes": ["No lower state came from starting with parallel or opposed spins."]}, "run_times": {"relaxation_and_ground_state": ["The learned potential PET-MAD, first guess at the structure, which DFT may not use (4 atoms): 8 s on 4 vCPUs (AMD EPYC).", "r²SCAN single point, 17 runs: from 6 s (4 atoms, 500 k-points, light settings) to 26 s (8 atoms, 250 k-points, spin-polarised, light settings) on 4 vCPUs (AMD EPYC), summing to 3.2 min.", "r²SCAN relaxation (4 atoms, 486 k-points, 5 steps): 16 s on 4 vCPUs (AMD EPYC).", "r²SCAN relaxation (4 atoms, 2,560 k-points, 4 steps): 10 s on 16 vCPUs (AMD EPYC).", "r²SCAN single point with band energies (4 atoms, 512 k-points, bands at 242 k-points): 13 s on 4 vCPUs (AMD EPYC).", "r²SCAN single point with density of states (4 atoms, 1,728 k-points): 22 s on 4 vCPUs (AMD EPYC).", "r²SCAN+SOC single point with density of states (4 atoms, 1,728 k-points): 21 s on 16 vCPUs (AMD EPYC).", "Together these used 25 vCPU-minutes."]}}